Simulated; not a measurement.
{"formula": "Pd6Ag2Sn", "space_group": "C2/m", "property": "relaxed structure and formation energy", "method": {"name": "r²SCAN", "program": "dft", "known_error": "On alloys and other crystals with few anions or none in our tests, it missed measured formation enthalpies by 0.05 eV per atom and volumes by 1.5% on average. Its competing phases and elements may have used any of our builds. Put on one zero, their energies agreed within 0.13 meV per atom in nine of ten, but about one magnetic run in fifty ended in another state."}, "notes": ["A learned potential took the relaxation's first steps, and DFT finished it. No distortion of lower symmetry was looked for, except any that an order of spins or orbitals brings, so the crystal may be unstable against one.", "The values with spin–orbit coupling rest on a further run, with no atom moved. All the others leave it out.", "The hull is built from a list of measured and predicted phases of these elements, in the same method. Most of those were relaxed by a learned potential and then loosely by DFT, which in a few left the potential's cell as it was.", "In our tests the cohesive energies of 22 transition metals missed by 0.4 eV per atom on average, and a compound carries its elements' errors in proportion.", "The states at the Fermi level are averaged over about 0.1 eV.", "A label such as Pd1 counts that element's sites, in the structure's order.", "The formation energy is relative to fcc Pd (ferromagnetic in r²SCAN, unlike the real metal; the moments lower that metal by about 10 meV per Pd atom), fcc Ag and grey Sn.", "Our list of phases has no other structure of this formula, so none was compared.", "r²SCAN puts grey tin, the reference for Sn, about 0.1 eV per atom too far below white tin, the metal (against the real difference in Mehl et al., arXiv:2010.07168). So a metal's formation energy can be about 0.1 eV too high for each Sn atom, as our fit to measured intermetallics also finds, with a wide scatter. That changes its energy above the hull only where elemental Sn is a competing phase."], "caution": "Some of these results are doubtful; see the notes after them.", "values": {"formation_energy_eV_per_atom": -0.233, "energy_above_hull_meV_per_atom": 30, "cohesive_energy_eV_per_atom": 3.97, "band_gap_eV": 0.0, "states_at_fermi_level_per_eV_per_atom": 0.36, "unenhanced_sommerfeld_coefficient_mJ_per_K2_per_mol_of_atoms": 0.84, "density_g_per_cm3": 11.22, "volume_Å3_per_atom": 15.99, "magnetic_order": "none", "formation_energy_with_spin_orbit_eV_per_atom": -0.23, "band_gap_with_spin_orbit_eV": 0.0, "states_at_fermi_level_with_spin_orbit_per_eV_per_atom": 0.37, "dimensions_of_bonding": 3, "is_polar": false, "nearest_neighbours_Å": {"Pd–Sn": 2.7, "Pd–Pd": 2.72, "Pd–Ag": 2.74}, "neighbours": {"Pd1": "1 Sn at 2.70 Å, 5 Pd at 2.72 to 2.93 Å and 4 Ag (3 at 2.76 and 1 at 2.99 Å)", "Pd2": "3 Sn at 2.74 Å, 10 Pd at 2.75 to 3.31 Å and 1 Ag at 2.77 Å", "Pd3": "7 Pd at 2.72 to 2.82 Å, 4 Ag (1 at 2.74, 1 at 2.90 and 2 at 3.24 Å) and 1 Sn at 2.97 Å", "Ag": "9 Pd at 2.74 to 3.24 Å and 3 Ag (2 at 2.78 and 1 at 2.80 Å)", "Sn": "10 Pd (2 at 2.70, 6 at 2.74 and 2 at 2.97 Å)"}, "lowest_mixture_of_other_formulas": [{"formula": "PdAg", "space_group": "R-3m", "share_of_atoms": 0.444, "formation_energy_eV_per_atom": -0.076, "structure_is_from": "the Materials Project"}, {"formula": "Pd5Sn", "space_group": "Cmme", "share_of_atoms": 0.333, "formation_energy_eV_per_atom": -0.353, "structure_is_by_analogy": true}, {"formula": "Pd3Sn", "space_group": "Pm-3m", "share_of_atoms": 0.222, "formation_energy_eV_per_atom": -0.5, "structure_is_from": "the Materials Project"}], "energy_above_that_mixture_meV_per_atom": 30}, "structure": {"cell": {"a": 7.527, "b": 4.661, "c": 8.255, "beta": 96.33}, "sites": [["Pd", "4i", 0.001, 0, 0.673], ["Pd", "4i", 0.3324, 0, 0.8953], ["Pd", "4i", 0.3328, 0, 0.2287], ["Ag", "4i", 0.3329, 0, 0.5602], ["Sn", "2a", 0, 0, 0]], "relaxed_in": "r²SCAN", "before_relaxation": {"source": "a calculated one from the Alexandria database", "space_group": "C2/m", "cell": {"a": 7.597, "b": 4.728, "c": 8.323, "beta": 96.76}, "sites": [["Pd", "4i", 0.0009, 0, 0.6727], ["Pd", "4i", 0.3322, 0, 0.8957], ["Pd", "4i", 0.3331, 0, 0.2283], ["Ag", "4i", 0.3328, 0, 0.5605], ["Sn", "2a", 0, 0, 0]]}}, "notes_on_the_results": {"notes": ["In a separate calculation of its elastic constants at 0 K, a strain lowered the structure's energy, so it came out mechanically unstable. These values are for it undistorted.", "No lower state came from starting with parallel spins."]}, "run_times": {"relaxation_and_ground_state": ["The learned potential PET-MAD, first guess at the structure, which DFT may not use (9 atoms): 12 s on 4 vCPUs (AMD EPYC).", "r²SCAN single point, 2 runs (9 atoms): 11 s (60 k-points, spin-polarised) and 22 s (256 k-points, light settings) on 4 vCPUs (Intel Xeon).", "r²SCAN single point, 3 runs (9 atoms): from 5 s to 16 s (both of those: 256 k-points, spin-polarised, light settings) on 16 vCPUs, summing to 33 s.", "r²SCAN relaxation, 2 runs (9 atoms): 11 s (605 k-points, 5 steps) and 17 s (288 k-points, 6 steps) on 16 vCPUs.", "r²SCAN single point with band energies (9 atoms, 324 k-points, bands at 458 k-points): 45 s on 16 vCPUs (Intel Xeon).", "r²SCAN single point with density of states (9 atoms, 147 k-points, 1,176-point k-mesh for the density of states): 11 s on 16 vCPUs (AMD EPYC).", "r²SCAN+SOC single point with density of states (9 atoms, 147 k-points, 1,176-point k-mesh for the density of states): 25 s on 16 vCPUs (AMD EPYC).", "Together these used 41 vCPU-minutes."]}}